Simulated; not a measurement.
{"fragment": "CH3CH2I", "formula": "C2H5I", "covered_by": "acac*, 4 in the cell, or 2.3 a nm²", "abbreviations": {"acac": "acetylacetonate, C5H7O2"}, "face": "Mo(110)", "about": "Part of a network of reactions for the thermal atomic layer deposition of Mo on itself. The slab was cut from the crystal at rev-vdW-DF2's lattice (a = 3.149 Å), and is 6.7 Å thick, with its lowest 50% of atoms held. In rev-vdW-DF2's tests of this slab with Cl, CO and an adatom, a finer k-mesh than the energies' moved an energy of adsorption by up to 0.03 eV (1.5%), a wider cell (where the site was the same) by 0.02 eV (0.8%), and more held layers by 0.02 eV (0.9%), where the percentages are of those energies' mean size. ", "method": "Plane-wave PAW DFT in our DFT code. rev-vdW-DF2 made the structures and vibrations, from starts that learned potentials proposed, and r²SCAN+rVV10, optB88-vdW and RPBE are single points on those structures. optB88-vdW is close kin to rev-vdW-DF2, so their agreement shows little. RPBE has no dispersion, so it binds large fragments too weakly, to the slab and to each other. A star marks what is adsorbed. Energies are electronic, with no zero-point energy unless they say so. PET-MAD ran with D3 dispersion. The slab is Mo100, with its lowest 50 atoms held, in a cell of 1.75 nm² by 25 Å, with a dipole correction. Its k-mesh is 2×2 shifted for structures and 3×3 for energies, which are extrapolated from a Gaussian smearing of 0.2 eV. Each energy had a search for lower electronic states. rev-vdW-DF2's also tested for a magnet, and the other methods have spin only where it found one. In a bond or a structure the slab's atoms are marked (s) and the layer's (l), and z is from the slab's highest atom under the layer alone. Atoms count as bonded within 1.22 times the sum of their covalent radii plus 0.1 Å, and hollows of different stacking aren't told apart. Wavenumbers are with the slab held still, so by the reduced mass the stretch of a bond to one of its atoms is too low, by up to about half where that atom is much the lighter. The layer is held still too, so the stretch of a heavy atom's bond to one of its light atoms can be several times too low. The layer's copies are spectators, and whatever the equation names is added to them. Every structure has that same count, which stay whole on the slab but are arranged anew, and its energy is taken against the layer alone, as its own search arranged it, which needn't be the lowest way. What is added can squeeze the spectators into the rest of a small cell, which can cost more than on a wide face at this coverage. Only a metal atom that is added, bare or in a complex, may bond to spectators, and not if one of its ligands is their like. Any other bond to one counts as another species, and so as another step. Whether such a layer would form, or last at a process's temperature, isn't tested here.", "the_layer_alone_in_rev-vdW-DF2": {"copies_by_their_bonds": {"C to 1 Mo (×2); C to 2 Mo; O to 2 Mo (×2)": 3, "C to 2 Mo (×3); O to 2 Mo; O to 3 Mo": 1}}, "known_errors": ["Against 9 binding energies of H, O and small molecules on Ru, Rh and Ir, derived from measurements, the mean absolute error was 0.33 eV (29% of the mean size) in rev-vdW-DF2, 0.49 (43%) in r²SCAN+rVV10, 0.33 (29%) in optB88-vdW and 0.29 (25%) in RPBE. In rev-vdW-DF2, all of them were too strong. RPBE's error is mostly that of NH₃ and two alkanes, which it binds too weakly or not at all. In rev-vdW-DF2, 7 differences between them of over 0.2 eV (0.61 on average) were 25% off, and 100% had the right sign. So rev-vdW-DF2 missed our pass mark (0.2 eV and 25%, with differences under 50% off and 85% right in sign). Trends between faces are barely tested. No measured case had a halogen, a precursor or a large ligand, or was on Mo or a compound.", "That check is of clean faces. Among spectators only two values were checked, water's binding among O on Ru and CO's barrier to burning among O on Rh (with 0.44 of a layer, against the measured 0.5), and the mean absolute error was 0.18 eV (20% of the mean size) in rev-vdW-DF2, 0.33 (37%) in r²SCAN+rVV10, 0.18 (21%) in optB88-vdW and 0.27 (30%) in RPBE. These are too few for a pass.", "A lower arrangement may exist. A fragment that is no step's reactant has seldom had such a start.", "Of 161 random states and tops on covered faces, a search twice as long from another seed found one lower by over 0.1 eV for 29 (18%), by 1.12 eV at most, and only a higher one for 25. It found one for 1 of the 2 that had none.", "In 14 random cases with no spin in the narrower cells, VASP's r²SCAN+rVV10 gave the saddles' heights over their two ends within 0.008 eV of this program's on average (1.0% of their mean size), and 0.04 eV at worst."], "search": "The learned potential PET-MAD relaxed 73 starts, and then 48 changes to the lowest. Some were set aside, as two spectators came within bonding distance (1 start). Another learned potential relaxed the lowest again. DFT relaxed 4 of the proposed structures.", "reaction": "CH3CH2I(g) → CH3CH2I*", "its_energy_eV": {"covered": {"rev-vdW-DF2": -0.96, "r²SCAN+rVV10": -1.11, "optB88-vdW": -1.09, "RPBE": 0.35, "range": "1.46 eV, 166% of their mean size (0.15 eV without RPBE)", "signs": "differ, but only by RPBE's"}, "clean": {"rev-vdW-DF2": -1.41, "r²SCAN+rVV10": -1.55, "optB88-vdW": -1.41, "RPBE": -0.56}}, "rise_from_the_clean_face_eV": {"rev-vdW-DF2": 0.45, "r²SCAN+rVV10": 0.44, "optB88-vdW": 0.32, "RPBE": 0.91, "range": "0.59 eV, 111% of their mean size (0.13 eV without RPBE)", "signs": "agree"}, "in_rev-vdW-DF2": {"bonded": "I to 2 Mo", "bonded_on_the_clean_face": "I to 2 Mo", "bonds_to_the_slab_Å": {"I8–Mo(s)": [2.77, 2.85]}, "own_bonds_Å": {"C1–H2": 1.1, "C1–H3": 1.1, "C1–H4": 1.1, "C1–C5": 1.51, "C5–H6": 1.1, "C5–H7": 1.1, "C5–I8": 2.28}, "bader_charge_e": -0.09, "bader_charges_e": {"C1": 0.03, "H2": 0.01, "H3": 0.01, "H4": -0.0, "C5": -0.16, "H6": 0.05, "H7": 0.02, "I8": -0.05}, "work_function_eV": {"the_layer_alone": 3.74, "with_it": 3.47}, "wavenumbers_cm-1": "48 61 67 81 109 127 212 216 386 721 907 923 1023 1119 1194 1356 1410 1433 1438 2924 2960 2983 3007 3043", "to_the_nearest_spectators_Å": ["H7–H(l) 2.16", "H6–O(l) 2.58", "I8–H(l) 2.89"], "structure_Å": "C1 0.00 0.00 4.82; H2 1.01 0.43 4.91; H3 0.02 -1.00 5.29; H4 -0.70 0.62 5.39; C5 -0.41 -0.13 3.37; H6 0.29 -0.68 2.74; H7 -1.44 -0.48 3.22; I8 -0.45 1.92 2.36; Mo(s) -1.79 2.00 -0.07; Mo(s) 0.97 1.92 -0.11; H(l) -1.53 -2.55 2.64; O(l) 2.41 -1.65 1.62; H(l) -0.39 4.38 3.87"}, "notes": ["Some of the clean face's values are from a cell of another width."], "run_times": ["a search for a fragment's layers with the learned potential PET-MAD (212 atoms): 4,289 s on 16 vCPUs (AMD EPYC).", "anneals by molecular dynamics, and relaxations with a learned potential, and not DFT (156 atoms): 136 s on one shared H100.", "relaxations with a learned potential, and not DFT, 2 runs (156 to 164 atoms): 1 to 3 s each on one shared H100.", "rev-vdW-DF2 relaxation of a slab in our DFT code, 8 runs (156 to 164 atoms): 422 to 811 s each on 16 vCPUs (AMD EPYC, Intel Xeon).", "a run of our DFT code that needed more memory, 4 runs (156 to 164 atoms): 279 to 345 s each on 16 vCPUs (AMD EPYC).", "rev-vdW-DF2 single point on a slab in our DFT code, with a search for lower electronic states, 4 runs (156 to 164 atoms): 299 to 485 s each on 32 vCPUs (AMD EPYC, Intel Xeon).", "a search for a fragment's poses with the learned potential PET-MAD (108 atoms): 541 s on 16 vCPUs (AMD EPYC).", "a search for a fragment's poses among spectators with the learned potential PET-MAD (164 atoms): 1,266 s on 16 vCPUs (Intel Xeon).", "r²SCAN+rVV10 single point on a slab in our DFT code, with a search for lower electronic states, 2 runs (156 to 164 atoms): 404 to 420 s each on 16 vCPUs (AMD EPYC).", "optB88-vdW single point on a slab in our DFT code, with a search for lower electronic states, 2 runs (156 to 164 atoms): 139 to 179 s each on 16 vCPUs (AMD EPYC).", "RPBE single point on a slab in our DFT code, with a search for lower electronic states, 2 runs (156 to 164 atoms): 146 to 149 s each on 16 vCPUs (AMD EPYC).", "rev-vdW-DF2 single point on a slab in our DFT code, with a search for lower electronic states (156 atoms): 78 s on 16 vCPUs (AMD EPYC).", "rev-vdW-DF2 force constants of an adsorbate by finite differences in our DFT code, 2 runs (164 atoms): 1,082 to 2,144 s each on 16 vCPUs (AMD EPYC, Intel Xeon)."]}